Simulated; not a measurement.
{"subject": "In₂O₃ with Se on 3.12% of the In sites (9.5×10²⁰ cm⁻³)", "series": ["Dopants on 3.12% of the In sites of In₂O₃ (9.5×10²⁰ cm⁻³)", "Se on In in In₂O₃"], "host": {"name": "In₂O₃", "space_group": "Ia-3", "conventional_vectors_ang": {"a": [0.0, 0.0, -10.157], "b": [0.0, 10.157, 0.0], "c": [10.157, 0.0, 0.0]}, "about": "Its lattice was relaxed beforehand in our DFT code, with r²SCAN.", "conduction_edge_at": "Γ", "valence_edge_at": "0.19 of the way from Γ to H"}, "cell": {"about": "One neutral dopant in a periodic cell with the undoped lattice, so the dopants form an ordered array, all of them substitutional, with no pairs, clusters or compensating defects. It doesn't show whether so much can be dissolved, or how much of it would be active in a real sample. In particular, one neutral dopant can't form a negative DX centre by taking another's electron.", "formula": "In31O48Se", "nearest_dopants_apart_ang": 10.2, "vectors_ang": [[10.157, 0.0, 0.0], [0.0, 10.157, 0.0], [0.0, 0.0, 10.157]]}, "structure": {"method": "r²SCAN in VASP 6.6.1 (our patched build), on a k-mesh of 3×3×3, through Γ, with our own optimiser. PBEsol first relaxed 12 starts with no symmetry in a cell of 80 atoms: the dopant on each of the 2 distinct sites, and on the best one or two, with its neighbours moved out or in, with a bond broken in either of two ways, and shaken. r²SCAN then relaxed the lowest few there, each with the symmetry that it nearly had, and the best once more with no symmetry and a bond stretched. That search was repeated in a cell of 40 atoms, where free electrons cost more, and its best form, if new, was tried too. A form with less symmetry is taken only if it's lower by about 0.03 eV. In r²SCAN, a dopant whose valence differs from the replaced atom's began with a moment, and unless one is given lost it, or was lower without it. A hybrid's own relaxation, which wasn't run, might trap a carrier that this leaves free.", "known_error": "The search can miss a lower form for a dopant with two or more spare electrons. ", "site": "In 24d, beside 6 O", "point_group": "1", "keeps_the_site's_symmetry": false, "dopant's_move_ang": 0.25, "bonds_ang": ["O 1.783", "O 1.804", "O 1.812", "O 2.392", "O 2.410", "O 2.687"], "the_replaced_atom's_bonds_ang": ["O 2.135", "O 2.135", "O 2.205", "O 2.205", "O 2.228", "O 2.228"], "atoms_near_the_dopant_ang": ["Se 0.000 0.000 0.000", "O 0.600 1.111 -1.259", "O -1.254 0.903 0.930", "O -1.252 -0.855 -0.993", "O 1.425 1.377 1.340", "O 1.434 -1.562 -1.146", "O 1.136 -1.570 1.862", "In -0.100 -2.294 -2.469", "In -0.092 2.154 2.641", "In 2.430 -0.167 -2.409", "In 2.409 2.467 -0.155", "In 2.380 -2.606 0.469", "In 2.403 -0.094 2.640", "In -2.719 -0.044 -2.502", "In -0.206 2.827 -2.451", "In -2.738 2.535 0.388", "In -2.689 -0.093 2.665", "In -2.697 -2.653 -0.202", "O 3.653 0.899 -1.001", "O -1.260 1.279 -3.457", "In -0.107 -2.994 2.676", "O -1.253 -1.413 3.609", "O -3.695 1.364 -1.128", "O -3.606 -1.483 1.302", "O 3.792 -1.032 1.212", "O 1.085 -1.054 -3.871", "O -1.277 3.611 1.653", "O 1.040 3.918 -1.013", "O -1.735 3.637 -1.115"], "other_forms": [{"energy_over_it_eV": 0.26, "site": "In 24d, beside 6 O", "point_group": "2", "keeps_the_site's_symmetry": true, "dopant's_move_ang": 0.14, "bonds_ang": ["O 1.816", "O 1.816", "O 2.216", "O 2.216", "O 2.356", "O 2.356"]}, {"energy_over_it_eV": 0.33, "site": "In 8b, beside 6 O", "point_group": "-3", "keeps_the_site's_symmetry": true, "dopant's_move_ang": 0.0, "bonds_ang": ["O 2.080", "O 2.080", "O 2.080", "O 2.080", "O 2.080", "O 2.080"]}], "notes": ["Another site or form lies close, and the other methods might prefer it."]}, "lattice_strain": {"method": "r²SCAN in VASP 6.6.1 (our patched build): the doped cell's stress, less the undoped cell's and corrected for the plane waves' cutoff and the forces left on its atoms, over the host's stiffness. This is the strain that would free the cell, to first order, averaged over the dopant's orientations. It includes the free carriers' own effect. The bands below are at the undoped lattice, and the gap's further change is the undoped host's under this strain, in r²SCAN.", "known_error": "Against measured lattices, for 17 dopants in Si, Ge, diamond, GaAs, GaSb and two oxides, the median error in the strain over the dopants' density was 0.25 Å³, or 9%, with every sign right, which passed our check. In those oxides, Nb's in SrTiO₃ was 1% too large, and Sn's in In₂O₃ 37% too small. It has no layered host.", "mean_linear_strain_percent": 0.193, "linear_strain_over_the_dopants'_density_ang3": 2.02, "gap's_further_change_eV": -0.033}, "bands": {"method": "Each method is a self-consistent run in VASP 6.6.1 (our patched build) on the structure above, with a Gaussian smearing of 0.08 eV and no spin–orbit coupling. Our own script unfolds its orbitals by projecting them on the host's Bloch states. A doped cell's band edge is where most of the weight of the host's edge state has gone, so the dopant's own states may lie in the gap beyond it. Where the dopant splits degenerate states, an edge or valley is the mean of those that fold onto one k-point of the cell. Changes are from the same cell with no dopant, and an edge's own shift is against the mean potential at the cores of the host's atoms beyond the dopant's neighbours. A share on an atom is that of the weight within all the atoms' spheres. Carriers count as free where over half of their orbital (or 35%, if that gives a whole number of them) lies on the host's few states nearest the edge, or nearly all on its nearest dozen, and the edge itself holds some. Two filled orbitals that share one such state evenly count as one. The plane waves reach 430 eV, with the PAW files In_d_GW, O_GW and Se_GW. The undoped host's Fermi surface for that many carriers comes from fine k-meshes of its primitive cell, in the same method, at 0 K, and gives the rigid bands' values. The unfolded band's shift and slope at one pair of k-points then give the values with the dopant, and those with the same carriers in a uniform background in its place. Those points lie away from the array's Bragg planes, on HSE06's surface for the nearest of 0.5, 1, 2 or 3 carriers in the cell. An ordered array also slows an orbital just by mixing in the host's states that it folds nearby, as a random alloy wouldn't. So the slope is divided by that which the same mixture of up to 14 of the nearest would have in the rigid bands. The Fermi level and the edges keep the array's repulsion between those states, except among nearly level ones, whose mean is taken. The optical mass is ne²/ε₀ωp², with ωp unscreened, so a measured plasma edge lies lower by about √ε∞. It has no enhancement by phonons. None of these functionals has the carriers' dynamical screening, which narrows a real doped crystal's gap, and only the hybrid has part of their exchange. The absorption edge is the lowest vertical transition that the carriers don't block, whether or not it's allowed, with no excitons or band tails. The band that holds no carriers is taken to shift as its edge does. The array folds host states near the conduction edge onto each other, and the dopant's self-consistent potential mixes them. The scattering potential is the root-mean-square matrix element between those that first become nearly level, about 1.21 eV from the edge and 0.62 Å⁻¹ apart, times the cell's volume. Where a second band is nearly level at the same wavevector, the mean includes the element with it too, which may be zero by symmetry. In the Born approximation the rate of scattering between them goes as its square. It isn't a mobility, and says nothing of scattering between other states. It's left out where the dopant mixes them strongly with further levels. Levels are from the doped cell's valence edge, and their ranges are over the k-points that were run. The dopant's own are the states with over a quarter of their weight on it, within the energies that were looked at.", "known_error": "The masses missed our check against measured plasma energies: for 10 pairs of host and dopant, HSE06's median error was 32%, and the meta-GGAs' 19 to 34%. In HSE06, Mo in In₂O₃ got no mass, and counts as a miss. P in Ge was within 1%, Sn in In₂O₃ about 10% too light, C in GaAs 45% too heavy, and Nb in SrTiO₃ 65% too light. Two labs' masses for Al in ZnO themselves differ by a factor of 1.8. The rise of the absorption edge, or of the Fermi level over the valence edge, missed our check: for 10 donors in oxides and GaN, HSE06's was always above the measured one, by a median of 0.24 eV, or 82%, and the meta-GGAs' by 0.23 to 0.29 eV. It had the right order in 39 of the 41 pairs of one lab's samples that differ by over 0.05 eV. The gap's narrowing by carriers missed our check: for Si in β-Ga₂O₃ and Zn in GaAs, HSE06 gave only about 12% of that inferred from measurements, and the meta-GGAs about 5%. Which of a dopant's carriers are bound, and its own levels, weren't checked against measurements, and one dopant in a cell can't be a mixture of charge states. Mo on 6.25% of In₂O₃'s In sites has no free electrons here in HSE06, though measured Mo-doped films have 2 to 5×10²⁰ cm⁻³. In our tests on F in ZnO and Al in Si, a cutoff of 620 eV with finer grids moved the meta-GGAs' change of gap, Fermi level and mass by at most 1%. For Al in 54 atoms of Si, a finer k-mesh moved HSE06's by 3%, 1% and under 1%. The array's shape matters. For 147 dopants in two shapes of cell, scaled to one concentration, r²SCAN's change of gap differed by a median of 0.012 eV (28% of it), and for one in ten by over 0.04 eV, or more than its own size. Between two shapes of cell, for 120 donors and acceptors in r²SCAN, the dopant's effect on the Fermi level differed by a median of 0.006 eV (2% of its depth), and for one in ten by over 0.04 eV (9%). Its effect on the mass differed by under 4% of the mass for nine in ten. ", "HSE06, a screened hybrid": {"k_mesh": "2×2×2, shifted off Γ", "spin": "It was run without spin.", "outcome": "Each dopant gives 1 free electron to the host's conduction band, or 9.5×10²⁰ cm⁻³.", "undoped_gap_eV": 2.587, "gap_change_eV": 0.086, "conduction_edge": {"shift_eV": 0.057, "weight_kept_percent": 85, "on_the_dopant_percent": 2.8, "split_between": [{"shift_eV": -2.2, "weight_percent": 10}, {"shift_eV": 0.057, "weight_percent": 85}]}, "valence_edge": {"shift_eV": -0.029, "weight_kept_percent": 86, "on_the_dopant_percent": 0.1, "split_between": [{"shift_eV": -0.301, "weight_percent": 12}, {"shift_eV": -0.129, "weight_percent": 20}, {"shift_eV": 0.057, "weight_percent": 52}]}, "free_electrons": {"with_the_dopant": {"fermi_level_above_the_conduction_edge_eV": 1.079, "fermi_level_above_the_valence_edge_eV": 3.751, "absorption_edge's_rise_eV": 1.175, "optical_mass_in_electron_masses": 0.388, "unscreened_plasma_energy_eV": 1.84}, "undoped_in_a_uniform_background": {"gap_change_eV": -0.108, "fermi_level_above_the_conduction_edge_eV": 1.23, "absorption_edge's_rise_eV": 1.133, "optical_mass_in_electron_masses": 0.367, "unscreened_plasma_energy_eV": 1.89}, "undoped_with_rigid_bands": {"fermi_level_above_the_conduction_edge_eV": 1.201, "absorption_edge's_rise_eV": 1.211, "optical_mass_in_electron_masses": 0.374, "unscreened_plasma_energy_eV": 1.88, "states_at_the_fermi_level_per_eV_cm3": 1.5e+21}}, "band_at_the_fermi_surface": {"slope_over_the_undoped_band's": 0.96, "with_only_the_seven_nearest_put_down_to_the_array": 0.96, "with_the_array's_own_slowing": 0.93, "weight_kept_percent": 91, "on_the_dopant_percent": 1.4, "mostly_in_its_shell": "p", "on_the_replaced_atom_when_undoped_percent": 1.6}, "scattering_potential_for_electrons_eV_ang3": 110.0, "impurity_bands_in_the_gap": [{"mean_eV": 0.07, "range_eV": [0.04, 0.1], "filled_percent": 100, "on_the_dopant_percent": 0, "on_its_neighbours_percent": 23, "can_hold_electrons": 4}, {"mean_eV": 0.55, "range_eV": [0.41, 0.56], "filled_percent": 100, "on_the_dopant_percent": 17, "on_its_neighbours_percent": 62, "can_hold_electrons": 2}], "energies_looked_at_eV": [-1.1, 6.2]}, "r²SCAN, a meta-GGA": {"k_mesh": "3×3×3, through Γ", "spin": "It was run without spin.", "outcome": "Each dopant gives 1 free electron to the host's conduction band, or 9.5×10²⁰ cm⁻³.", "undoped_gap_eV": 1.647, "gap_change_eV": 0.207, "conduction_edge": {"shift_eV": 0.181, "weight_kept_percent": 79, "on_the_dopant_percent": 3.5, "split_between": [{"shift_eV": -1.364, "weight_percent": 15}, {"shift_eV": 0.181, "weight_percent": 79}]}, "valence_edge": {"shift_eV": -0.026, "weight_kept_percent": 86, "on_the_dopant_percent": 0.1, "split_between": [{"shift_eV": -0.19, "weight_percent": 29}, {"shift_eV": 0.047, "weight_percent": 54}]}, "free_electrons": {"with_the_dopant": {"fermi_level_above_the_conduction_edge_eV": 1.025, "fermi_level_above_the_valence_edge_eV": 2.88, "absorption_edge's_rise_eV": 1.244, "optical_mass_in_electron_masses": 0.412, "unscreened_plasma_energy_eV": 1.79}, "undoped_in_a_uniform_background": {"gap_change_eV": -0.02, "fermi_level_above_the_conduction_edge_eV": 1.212, "absorption_edge's_rise_eV": 1.204, "optical_mass_in_electron_masses": 0.388, "unscreened_plasma_energy_eV": 1.84}, "undoped_with_rigid_bands": {"fermi_level_above_the_conduction_edge_eV": 1.207, "absorption_edge's_rise_eV": 1.219, "optical_mass_in_electron_masses": 0.389, "unscreened_plasma_energy_eV": 1.84, "states_at_the_fermi_level_per_eV_cm3": 1.6e+21}, "rigid_bands'_change_with_spin_orbit_coupling": {"fermi_level's_depth_eV": -0.001, "optical_mass_percent": 0}}, "band_at_the_fermi_surface": {"slope_over_the_undoped_band's": 0.94, "with_only_the_seven_nearest_put_down_to_the_array": 0.94, "with_the_array's_own_slowing": 0.91, "weight_kept_percent": 90, "on_the_dopant_percent": 1.4, "mostly_in_its_shell": "p", "on_the_replaced_atom_when_undoped_percent": 1.7}, "scattering_potential_for_electrons_eV_ang3": 100.0, "impurity_bands_in_the_gap": [{"mean_eV": 0.07, "range_eV": [0.05, 0.09], "filled_percent": 100, "on_the_dopant_percent": 0, "on_its_neighbours_percent": 21, "can_hold_electrons": 2}, {"mean_eV": 0.47, "range_eV": [0.31, 0.5], "filled_percent": 100, "on_the_dopant_percent": 15, "on_its_neighbours_percent": 63, "can_hold_electrons": 2}], "energies_looked_at_eV": [-1.1, 5.4]}, "TASK, a meta-GGA made for band gaps": {"k_mesh": "3×3×3, through Γ", "spin": "It was run without spin.", "outcome": "Each dopant gives 1 free electron to the host's conduction band, or 9.5×10²⁰ cm⁻³.", "undoped_gap_eV": 2.672, "gap_change_eV": 0.093, "conduction_edge": {"shift_eV": 0.076, "weight_kept_percent": 87, "on_the_dopant_percent": 2.3, "split_between": [{"shift_eV": -2.271, "weight_percent": 8}, {"shift_eV": 0.076, "weight_percent": 86}]}, "valence_edge": {"shift_eV": -0.017, "weight_kept_percent": 85, "on_the_dopant_percent": 0.1, "split_between": [{"shift_eV": -0.294, "weight_percent": 12}, {"shift_eV": -0.124, "weight_percent": 23}, {"shift_eV": 0.071, "weight_percent": 50}]}, "free_electrons": {"with_the_dopant": {"fermi_level_above_the_conduction_edge_eV": 0.99, "fermi_level_above_the_valence_edge_eV": 3.756, "absorption_edge's_rise_eV": 1.098, "optical_mass_in_electron_masses": 0.418, "unscreened_plasma_energy_eV": 1.77}, "undoped_in_a_uniform_background": {"gap_change_eV": -0.053, "fermi_level_above_the_conduction_edge_eV": 1.119, "absorption_edge's_rise_eV": 1.081, "optical_mass_in_electron_masses": 0.394, "unscreened_plasma_energy_eV": 1.83}, "undoped_with_rigid_bands": {"fermi_level_above_the_conduction_edge_eV": 1.11, "absorption_edge's_rise_eV": 1.124, "optical_mass_in_electron_masses": 0.396, "unscreened_plasma_energy_eV": 1.82, "states_at_the_fermi_level_per_eV_cm3": 1.6e+21}}, "band_at_the_fermi_surface": {"slope_over_the_undoped_band's": 0.95, "with_only_the_seven_nearest_put_down_to_the_array": 0.94, "with_the_array's_own_slowing": 0.92, "weight_kept_percent": 90, "on_the_dopant_percent": 1.7, "mostly_in_its_shell": "p", "on_the_replaced_atom_when_undoped_percent": 1.7}, "scattering_potential_for_electrons_eV_ang3": 96.0, "impurity_bands_in_the_gap": [{"mean_eV": 0.09, "range_eV": [0.07, 0.1], "filled_percent": 100, "on_the_dopant_percent": 0, "on_its_neighbours_percent": 23, "can_hold_electrons": 2}, {"mean_eV": 0.52, "range_eV": [0.42, 0.55], "filled_percent": 100, "on_the_dopant_percent": 15, "on_its_neighbours_percent": 66, "can_hold_electrons": 2}], "energies_looked_at_eV": [-1.1, 6.3]}, "LAK, a meta-GGA made for gaps and bonding": {"k_mesh": "3×3×3, through Γ", "spin": "It was run without spin.", "outcome": "Each dopant gives 1 free electron to the host's conduction band, or 9.5×10²⁰ cm⁻³.", "undoped_gap_eV": 1.913, "gap_change_eV": 0.19, "conduction_edge": {"shift_eV": 0.166, "weight_kept_percent": 82, "on_the_dopant_percent": 3.3, "split_between": [{"shift_eV": -1.539, "weight_percent": 13}, {"shift_eV": 0.166, "weight_percent": 81}]}, "valence_edge": {"shift_eV": -0.023, "weight_kept_percent": 86, "on_the_dopant_percent": 0.1, "split_between": [{"shift_eV": -0.278, "weight_percent": 11}, {"shift_eV": -0.125, "weight_percent": 20}, {"shift_eV": 0.058, "weight_percent": 52}]}, "free_electrons": {"with_the_dopant": {"fermi_level_above_the_conduction_edge_eV": 1.007, "fermi_level_above_the_valence_edge_eV": 3.11, "absorption_edge's_rise_eV": 1.206, "optical_mass_in_electron_masses": 0.416, "unscreened_plasma_energy_eV": 1.78}, "undoped_in_a_uniform_background": {"gap_change_eV": -0.006, "fermi_level_above_the_conduction_edge_eV": 1.174, "absorption_edge's_rise_eV": 1.178, "optical_mass_in_electron_masses": 0.391, "unscreened_plasma_energy_eV": 1.83}, "undoped_with_rigid_bands": {"fermi_level_above_the_conduction_edge_eV": 1.172, "absorption_edge's_rise_eV": 1.182, "optical_mass_in_electron_masses": 0.392, "unscreened_plasma_energy_eV": 1.83, "states_at_the_fermi_level_per_eV_cm3": 1.6e+21}}, "band_at_the_fermi_surface": {"slope_over_the_undoped_band's": 0.94, "with_only_the_seven_nearest_put_down_to_the_array": 0.94, "with_the_array's_own_slowing": 0.91, "weight_kept_percent": 90, "on_the_dopant_percent": 1.5, "mostly_in_its_shell": "p", "on_the_replaced_atom_when_undoped_percent": 1.7}, "scattering_potential_for_electrons_eV_ang3": 99.0, "impurity_bands_in_the_gap": [{"mean_eV": 0.08, "range_eV": [0.06, 0.1], "filled_percent": 100, "on_the_dopant_percent": 0, "on_its_neighbours_percent": 23, "can_hold_electrons": 2}, {"mean_eV": 0.54, "range_eV": [0.4, 0.57], "filled_percent": 100, "on_the_dopant_percent": 15, "on_its_neighbours_percent": 64, "can_hold_electrons": 2}], "energies_looked_at_eV": [-1.1, 5.6]}, "agreement": "The methods agree on the number of free carriers. At the undoped lattice the gap widens in HSE06, r²SCAN, TASK and LAK. Against the rigid bands', the optical mass changes by no more than 8% in HSE06, r²SCAN, TASK and LAK."}, "run_times": ["PBEsol relaxation of a doped cell in VASP, 24 runs (40 to 80 atoms): 83 to 1,035 s each on 8 vCPUs (AMD EPYC, Intel Xeon).", "r²SCAN relaxation of a doped cell in VASP, 6 runs (40 to 80 atoms): 1,128 to 7,655 s each on 32 vCPUs (AMD EPYC, Intel Xeon).", "r²SCAN relaxation of a doped cell in VASP, 5 runs (40 atoms): 487 to 4,617 s each on 16 vCPUs (AMD EPYC, Intel Xeon).", "r²SCAN bands of the doped cell in VASP (80 atoms): 2,589 s on 32 vCPUs (AMD EPYC).", "r²SCAN bands of the undoped cell in VASP (80 atoms): 659 s on 32 vCPUs (AMD EPYC).", "r²SCAN bands of the undoped cell with carriers in a uniform background in VASP (80 atoms): 745 s on 32 vCPUs (AMD EPYC).", "TASK bands of the doped cell in VASP (80 atoms): 4,290 s on 32 vCPUs (Intel Xeon).", "the undoped cell's bands in VASP, with no result: 1,878 s on 32 vCPUs (Intel Xeon).", "TASK bands of the undoped cell in VASP (80 atoms): 966 s on 32 vCPUs (AMD EPYC).", "TASK bands of the undoped cell with carriers in a uniform background in VASP (80 atoms): 1,816 s on 32 vCPUs (AMD EPYC).", "LAK bands of the doped cell in VASP (80 atoms): 1,558 s on 32 vCPUs (Intel Xeon).", "LAK bands of the undoped cell in VASP (80 atoms): 661 s on 32 vCPUs (Intel Xeon).", "LAK bands of the undoped cell with carriers in a uniform background in VASP (80 atoms): 913 s on 32 vCPUs (AMD EPYC).", "HSE06 bands of the doped cell in VASP (80 atoms): 12,350 s on 32 vCPUs (AMD EPYC).", "HSE06 bands of the undoped cell in VASP (80 atoms): 4,072 s on 32 vCPUs (AMD EPYC).", "HSE06 bands of the undoped cell with carriers in a uniform background in VASP (80 atoms): 5,181 s on 32 vCPUs (Intel Xeon).", "r²SCAN stress of the doped cell in VASP (80 atoms): 2,113 s on 32 vCPUs (AMD EPYC).", "r²SCAN stress of the undoped cell in VASP (80 atoms): 1,470 s on 16 vCPUs (AMD EPYC)."]}